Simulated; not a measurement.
{"formula": "InGeS3", "space_group": "P-31m", "property": "point defect", "of": {"defect": "In vacancy"}, "method": {"name": "HSE06 supercell at one k-point, with the atoms held where r²SCAN+rVV10 left them after a search in PBEsol, and corrected for its size", "program": "VASP 6.6.1, with our DFT code for the band gap and the permittivities, and pydefect 0.10.1 for the correction", "known_error": "This sort of defect wasn't checked systematically, but donors' levels deeper than 0.1 eV were 0.3 eV from measured ones on average, and anion vacancies' 0.5 eV; it binds localised holes less deeply than our study in r²SCAN, by up to 2 eV in the widest gaps."}, "notes": ["Charges from +3 to −3 were calculated, in a supercell of 60 atoms whose images lie 10.9 Å apart. There, at one mean-value k-point, away from Γ, VASP relaxed 28 defect structures with PBEsol, and then, with r²SCAN+rVV10, the best at each charge that the defect held. A relaxation stops, often at its first step in the second functional, once it is predicted to gain under 4 meV more in the first or 8 meV in the second, and that gain is counted. One that runs out of steps may have up to 50 meV left. The size correction (after Kumagai and Oba) uses a static permittivity of 5.4 to 15.0 by axis.", "VASP then ran HSE06 on six of the defect's structures and on the perfect cell, with the atoms held. Those are the states that were stable in r²SCAN or might become so, and the hybrid hasn't tested any other charge. The valence-band top is the perfect cell's highest level, moved by r²SCAN's step from its k-point to the true top, and the gap of 1.9 eV is HSE06's by our DFT code.", "Only the nearest neighbours are listed, so longer bonds may be left out.", "The remaining notes are on the crystal's structure and ground state.", "The gap in r²SCAN+rVV10 is typically 20 to 30% too narrow, by our tests."], "caution": "Some of these results are doubtful; see the notes after them.", "structure": {"cell": {"a": 6.298, "c": 6.549}, "sites": [["In", "2c", "1/3", "2/3", 0], ["Ge", "2e", 0, 0, 0.1782], ["S", "6k", 0.3433, 0, 0.2581]], "relaxed_in": "r²SCAN+rVV10", "starting_structure": "a calculated one from the Alexandria database"}, "values": {"host_band_gap_eV": 1.91, "stable_charges": [1, 0, -1, -2, -3], "further_charges_may_be_stable": true, "transition_levels": [{"charges": "+1/0", "above_valence_band_eV": 0.61, "below_conduction_band_eV": 1.31}, {"charges": "0/-1", "above_valence_band_eV": 0.98, "below_conduction_band_eV": 0.93}, {"charges": "-1/-2", "above_valence_band_eV": 1.23, "below_conduction_band_eV": 0.68}, {"charges": "-2/-3", "above_valence_band_eV": 1.39, "below_conduction_band_eV": 0.52}]}, "ground_state": {"method": "r²SCAN+rVV10", "program": "our DFT code", "energy_above_hull_meV_per_atom": 6, "magnetic_order": "none"}, "notes_on_the_results": {"notes": ["As the Fermi level rises through the gap, the defect's charge goes from +1 to 0, then −1, then −2, then −3. (+1/0) lies 0.61 eV above the valence-band top and 1.31 eV below the conduction-band bottom. (0/−1) lies 0.98 eV above the valence-band top and 0.93 eV below the conduction-band bottom. (−1/−2) lies 1.23 eV above the valence-band top and 0.68 eV below the conduction-band bottom. (−2/−3) lies 1.39 eV above the valence-band top and 0.52 eV below the conduction-band bottom.", "Counting from the valence-band top, the study from r²SCAN+rVV10's energies, in the same gap, has (+1/0) unsettled at 0.38 eV; (0/−2) at 0.96 eV; (−2/−3) at 1.49 eV. That study's energy at a charge of 0 isn't plain r²SCAN's, whose self-interaction tends to spread a carrier. The trapped hole's energy is taken from its orbital, as calculated in the same structure without that carrier.", "At a charge of +1, one S atom nearby moves 2.3 Å, into the empty site, and then has 2 S at 2.10 to 2.19 Å, and 5 atoms have between them formed 2 S–S bonds of 2.10 to 2.19 Å and 1 Ge–S bond of 2.61 Å. At a charge of 0, with one unpaired electron and 40% of the atoms' spin on one Ge, one S atom nearby moves 2.3 Å, into the empty site, and then has 2 S at 2.06 to 2.19 Å. At a charge of −1, one S atom nearby moves 2.3 Å, into the empty site, and then has 2 S at 2.12 to 2.19 Å. At a charge of −2, with one unpaired electron and 62% of the atoms' spin on six S and two Ge, its 6 nearest S (at first 2.67 Å away) move about 0.1 Å outwards. At a charge of −3, its 6 nearest S (at first 2.67 Å away) move about 0.15 Å outwards.", "With self-interaction taken out, the study in r²SCAN traps a hole 1.04 eV from the valence-band top, at a charge of 0. Methods can differ by half an eV or more on such a carrier, even on one structure.", "The study in r²SCAN has these doubts, which the hybrid hasn't tested. Two or more of the vacancy's holes can bond the anions around it in many ways, and the search began from few of those. In our tests on cations' vacancies a wider one lowered some states by over 1 eV, and changed the stable charges of 25 of 38, mostly by adding a positive one low in the gap. So at the charges that hold that many holes the energy may be too high, and a stable charge or a level may be missing or wrong.", "The charge −2 is stable by only 0.08 eV, which is within this method's error, so it may not be stable at all.", "The remaining notes are on the crystal's structure and ground state.", "The crystal lies 6 meV per atom above another structure of this formula, one from our own calculations in space group R-3."]}, "run_times": {"this_property": ["Our DFT code, r²SCAN single point, 2 runs (10 atoms): 7 s (4×4×4 k-mesh) and 10 s (192 k-points) on 4 vCPUs (AMD EPYC).", "Our DFT code, r²SCAN single point with band energies, 2 runs (10 atoms, 4×4×4 k-mesh): 9 s (bands at 15 k-points) and 14 s (bands at 63 k-points) on 4 vCPUs (AMD EPYC).", "Our DFT code, HSE06 single point with band energies (10 atoms, 81 k-points, bands at 1 k-point): 60 s on 16 vCPUs (Intel Xeon).", "Our DFT code, r²SCAN single point with band energies (10 atoms, 96 k-points, bands at 4 k-points): 8 s on 4 vCPUs (Intel Xeon).", "Our DFT code, r²SCAN DFPT Γ-point phonons, permittivity and Born charges with their ground state (10 atoms, 81 k-points, further k-points of its own for the field's response): 93 s on 4 vCPUs (Intel Xeon 6975P-C).", "pydefect, finite-size charge corrections, 61 runs: 2 to 5 s each on 4 vCPUs, summing to 3.3 min.", "Its runs, timed or not, include those on the perfect crystal, and the semilocal search for the defect's structures."]}}